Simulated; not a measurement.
{"formula": "TiRhZn2", "space_group": "Pmmn", "property": "relaxed structure and formation energy", "method": {"name": "r²SCAN", "program": "dft", "known_error": "On alloys and other crystals with few anions or none in our tests, it missed measured formation enthalpies by 0.05 eV per atom and volumes by 1.5% on average. Its competing phases and elements may have used any of our builds. Put on one zero, their energies agreed within 0.13 meV per atom in nine of ten, but about one magnetic run in fifty ended in another state."}, "notes": ["A learned potential took the relaxation's first steps, and DFT finished it. No distortion of lower symmetry was looked for, except any that an order of spins or orbitals brings, so the crystal may be unstable against one.", "The hull is built from a list of measured and predicted phases of these elements, in the same method. Most of those were relaxed by a learned potential and then loosely by DFT, which in a few left the potential's cell as it was.", "In our tests the cohesive energies of 22 transition metals missed by 0.4 eV per atom on average, and a compound carries its elements' errors in proportion.", "The states at the Fermi level are averaged over about 0.1 eV.", "The formation energy is relative to ω-Ti (lower in r²SCAN than its usual form), fcc Rh and hcp Zn.", "Our list of phases has no other structure of this formula, so none was compared."], "structure": {"origin_choice": 2, "cell": {"a": 4.377, "b": 5.52, "c": 4.679}, "sites": [["Ti", "2a", 0.25, 0.25, 0.1311], ["Rh", "2b", 0.25, 0.75, 0.1635], ["Zn", "4e", 0.25, 0.5074, 0.652]], "relaxed_in": "r²SCAN", "before_relaxation": {"source": "a calculated one from the Alexandria database", "space_group": "Pmmn", "origin_choice": 2, "cell": {"a": 4.418, "b": 5.578, "c": 4.723}, "sites": [["Ti", "2a", 0.25, 0.25, 0.1317], ["Rh", "2b", 0.25, 0.75, 0.1626], ["Zn", "4e", 0.25, 0.507, 0.6531]]}}, "values": {"formation_energy_eV_per_atom": -0.516, "energy_above_hull_meV_per_atom": 32, "cohesive_energy_eV_per_atom": 3.78, "band_gap_eV": 0.0, "states_at_fermi_level_per_eV_per_atom": 0.45, "unenhanced_sommerfeld_coefficient_mJ_per_K2_per_mol_of_atoms": 1.07, "density_g_per_cm3": 8.27, "volume_Å3_per_atom": 14.13, "magnetic_order": "none", "dimensions_of_bonding": 3, "is_polar": false, "nearest_neighbours_Å": {"Ti–Rh": 2.59, "Zn–Zn": 2.61}, "neighbours": {"Ti": "4 Rh (2 at 2.59 and 2 at 2.76 Å) and 8 Zn (2 at 2.65, 4 at 2.76 and 2 at 2.82 Å) [anticuboctahedron]", "Rh": "4 Ti (2 at 2.59 and 2 at 2.76 Å) and 8 Zn (2 at 2.65, 2 at 2.74 and 4 at 2.75 Å) [anticuboctahedron]", "Zn": "4 Zn (2 at 2.61, 1 at 2.68 and 1 at 2.84 Å), 4 Rh (1 at 2.65, 1 at 2.74 and 2 at 2.75 Å) and 4 Ti (1 at 2.65, 2 at 2.76 and 1 at 2.82 Å) [anticuboctahedron]"}, "shortest_distances_of_other_pairs_Å": {"Ti–Ti": 3.73, "Rh–Rh": 3.84}, "lowest_mixture_of_other_formulas": [{"formula": "TiRh2Zn", "space_group": "Fm-3m", "share_of_atoms": 0.458, "formation_energy_eV_per_atom": -0.856, "structure_is_from": "the Materials Project"}, {"formula": "TiZn2", "space_group": "P6_3/mmc", "share_of_atoms": 0.406, "formation_energy_eV_per_atom": -0.29, "structure_is_from": "the Materials Project"}, {"formula": "Rh2Zn11", "space_group": "I-43m", "share_of_atoms": 0.135, "formation_energy_eV_per_atom": -0.275, "structure_is_from": "the Materials Project"}], "energy_above_that_mixture_meV_per_atom": 32}, "notes_on_the_results": {"notes": ["No lower state came from starting with parallel or opposed spins."]}, "run_times": {"relaxation_and_ground_state": ["The learned potential PET-MAD, first guess at the structure, which DFT may not use (8 atoms): 11 s on 4 vCPUs (Intel Xeon).", "r²SCAN single point, 9 runs (8 atoms): from 8 s (300 k-points, light settings) to 18 s (300 k-points, spin-polarised, light settings) on 4 vCPUs (AMD EPYC), summing to 1.9 min.", "r²SCAN single point, 4 runs (16 atoms, spin-polarised, light settings): from 10 s (150 k-points) to 18 s (144 k-points) on 16 vCPUs (AMD EPYC), summing to 52 s.", "r²SCAN relaxation (8 atoms, 336 k-points, 6 steps): 13 s on 16 vCPUs (AMD EPYC).", "r²SCAN single point with band energies (8 atoms, 360 k-points, bands at 320 k-points): 8 s on 16 vCPUs (AMD EPYC).", "Together these used 28 vCPU-minutes."]}}